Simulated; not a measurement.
{"formula": "Zn3TeO6", "space_group": "R-3", "property": "band gap under pressure", "method": {"name": "r²SCAN, from cells of slightly less and more volume with the shape and atoms relaxed, at 0 K", "program": "dft", "known_error": "In our tests of r²SCAN on nine mostly stiff crystals without moments, the gap's dE/d ln V was on average 1.0 eV from the measured one and its dE/dP 7 meV per GPa, though a soft crystal's error per GPa can be many times that."}, "notes": ["The slopes leave out spin–orbit coupling, which can change them.", "The remaining notes are on the crystal's structure and ground state.", "The gap of an oxide of Zn, Cd, In or tetravalent Sn in r²SCAN is often half the real one."], "caution": "The crystal's structure or ground state is in some doubt; see the notes after the results.", "structure": {"cell": {"a": 8.585, "c": 10.537}, "sites": [["Zn", "18f", 0.0383, 0.26, 0.2168], ["Te", "3a", 0, 0, 0], ["Te", "3b", 0, 0, 0.5], ["O", "18f", 0.0238, 0.1862, 0.8853], ["O", "18f", 0.0334, 0.2029, 0.4013]], "relaxed_in": "r²SCAN", "starting_structure": "a calculated one from the Alexandria database"}, "values": {"gap_slope_with_pressure_meV_per_GPa": 43.2, "gap_slope_with_log_volume_eV": -5.9, "least_direct_gap_slope_with_log_volume_eV": -4.16, "hydrostatic_bulk_modulus_GPa": 136}, "ground_state": {"method": "r²SCAN", "program": "dft", "energy_above_hull_meV_per_atom": 30, "band_gap_eV": 2.12, "band_gap_with_spin_orbit_eV": 2.12, "magnetic_order": "none"}, "notes_on_the_results": {"notes": ["With 2% less and more volume (steps of 0.02 in ln V), and the shape and atoms relaxed, the pressure changes by +2.94 and −2.52 GPa, which is a bulk modulus of 136 GPa. Each 1% of volume changes a by 0.28% and c by 0.44%.", "The r²SCAN gap changes by +122 meV when squeezed and by −114 meV when stretched, so dE/d ln V is −5.90 eV and dE/dP is 43.2 meV per GPa.", "The least direct gap changes by +85 meV when squeezed and by −81 meV when stretched, so its dE/d ln V is −4.16 eV and its dE/dP is 30.5 meV per GPa.", "The remaining notes are on the crystal's structure and ground state.", "The crystal lies 30 meV per atom above another structure of this formula, one built by analogy with a form of Zn₂CoTeO₆, in space group C2/c.", "Another structure of this formula, a measured one (COD 2211529) in space group C2/c, lies 24 meV per atom below the crystal."]}, "run_times": {"this_property": ["r²SCAN relaxation in a fixed cell, 5 runs (20 atoms, 196 k-points): from 10 s (2 steps) to 35 s (5 steps) on 16 vCPUs (Intel Xeon), summing to 1.9 min.", "r²SCAN single point with band energies, 3 runs (20 atoms, 54 k-points, bands at 35 k-points): 25 to 26 s each on 4 vCPUs (Intel Xeon), summing to 76 s.", "Together these used 35 vCPU-minutes."]}}